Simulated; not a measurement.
{"formula": "KAuS", "space_group": "Cmcm", "property": "lattice thermal conductivity", "of": {"temperature_K": 600}, "method": {"name": "the phonons' Boltzmann equation with three-phonon, four-phonon and isotope scattering, and wave-like tunnelling between branches, on forces from r²SCAN+rVV10", "program": "The DFT code, phono3py 4.13 and FourPhonon 1.3, with our own scripts for the force constants", "known_error": "In our tests near 300 K, some in PBEsol, crystals that were too anharmonic for this method or had imaginary modes came out at 0.3 to 4 times the measured value."}, "notes": ["Wavevectors q are in the reciprocal axes of the conventional cell.", "The values leave out spin–orbit coupling.", "The remaining notes are on the crystal's structure and ground state.", "The gap in r²SCAN+rVV10 is typically 20 to 30% too narrow, by our tests.", "With spin–orbit coupling a gap in r²SCAN+rVV10 is usually too narrow, so it needn't be nearer the real one than the gap without."], "caution": "Some of these results are doubtful; see the notes after them.", "values": {"conductivity_W_per_m_K": null}, "structure": {"cell": {"a": 6.237, "b": 7.841, "c": 6.446}, "sites": [["K", "4c", 0, 0.3723, 0.25], ["Au", "4a", 0, 0, 0], ["S", "4c", 0, 0.7872, 0.25]], "relaxed_in": "r²SCAN+rVV10", "starting_structure": "a measured one from the Crystallography Open Database"}, "ground_state": {"method": "r²SCAN+rVV10", "program": "dft", "energy_above_hull_meV_per_atom": 0, "magnetic_order": "none"}, "notes_on_the_results": {"notes": ["The conductivity isn't settled, since in displacements as large as thermal motion's at 600 K the cubic forces are 34.1% of the harmonic ones, and we trust force constants of the lattice at rest only up to 30%. The fitted force constants give no imaginary phonon.", "Its phonons' widths are on average 10.6% of their frequencies, where we trust this perturbation theory only up to 8%. Without four-phonon scattering, whose calculated rates are unsure once they are so high, the mean width would be 6.0%. The solution itself came to 0.68 W/(m K), as a mean over directions. That and the figures below may be far off, and count as no values. In our tests, crystals that were too anharmonic mostly came out at 0.4 to 0.9 times their measured conductivities, but CuI at 4 times. The force constants were fitted to the forces in 156 randomly displaced supercells, with Born charges found by perturbation theory with r²SCAN.", "By direction, the solution came to 0.95 W/(m K) along a, 0.50 along b and 0.58 along c.", "The heat capacity is 1.55 MJ/(m³ K). In displacements as large as classical thermal motion's, the cubic forces are 34% of the harmonic ones. The strongest bonds set that figure, which says little of a loosely held atom. Over all the modes, most of which carry little heat, the phonons' widths are on average 10.6% of their frequencies, and would be 6.0% without four-phonon scattering. Four-phonon collisions make 32% of the scattering of those that carry the heat.", "Half of the heat is carried by phonons below 32 cm⁻¹, and nine tenths below 105, in a spectrum that reaches 349 and whose widest gap runs from 215 to 308. Half is carried by free paths of over 3.6 nm, in modes that hold 3.6% of the heat capacity. Half is carried by phonons that are faster than 1.5 km/s, and half by those that live longer than 2.5 ps. These medians follow whichever modes still carry the heat, so more scattering can raise them.", "By frequency, in steps of 20 cm⁻¹ from zero, the shares of the heat are 26, 36, 9, 10, 6, 6 and 1%, with 5% above 140. By branch, counted from the lowest at each wavevector, the first 6 carry 25, 24, 17, 4, 2 and 7%, and the other 12 together 21%.", "These are the 8 modes with the largest shares of the heat on this mesh of 2,178 wavevectors, each with its number of equivalent wavevectors, its frequency, speed and lifetime, and their joint share: branch 1 at q = (0, 1/9, 0), ×2, 5 cm⁻¹, 0.97 km/s, 200 ps, 1.5%; branch 3 at q = (1/11, 1/9, 1/11), ×8, 21 cm⁻¹, 2.5 km/s, 7.3 ps, 1.2%; branch 1 at q = (1/11, 0, 0), ×2, 4 cm⁻¹, 0.88 km/s, 170 ps, 1.1%; branch 3 at q = (1/11, 1/9, 0), ×4, 17 cm⁻¹, 2.4 km/s, 14 ps, 1.1%; branch 2 at q = (0, 1/9, 0), ×2, 8 cm⁻¹, 1.7 km/s, 41 ps, 1.0%; branch 3 at q = (0, 1/9, 0), ×2, 15 cm⁻¹, 3.0 km/s, 12 ps, 0.9%; branch 2 at q = (0, 0, 1/11), ×2, 8 cm⁻¹, 1.7 km/s, 38 ps, 0.9%; branch 1 at q = (0, 0, 1/11), ×2, 5 cm⁻¹, 1.1 km/s, 84 ps, 0.9%. The modes nearest Γ also stand for the longer waves that the mesh misses, so their shares, and those of the lowest frequencies, depend on the mesh. The four-phonon rates are sampled at random, so the lifetime and share of a mode that is scattered mostly that way can be far off.", "It would be 53% higher without four-phonon scattering, the same with one isotope of each element, and 4% lower by relaxation times, which treat every collision as resisting the flow. Tunnelling between modes gives 17% of it, or 0.12 W/(m K), which is left out of the shares of the heat above. Our own correction for the longest sound waves, which phono3py's mesh samples poorly, gives 6% of the conductivity. In grains of 100 nm, whose walls scatter every phonon, it is 0.62 W/(m K), or 91% as much. That includes 0.12 W/(m K) of tunnelling, which was calculated again with the walls' scattering added to the modes' widths. Of the heat in those grains, tunnelling aside, half is carried below 35 cm⁻¹ and nine tenths below 107, and the lowest three branches carry 63%. With tunnelling, the conductivity within such a grain is 0.89 W/(m K) along a, 0.44 along b and 0.54 along c. Tunnelling isn't calculated again for the mean values without four-phonon scattering and with one isotope of each element, but is held at 0.12 W/(m K).", "By the fitted force constants, the lowest optical mode at Γ is 52 cm⁻¹, moving the atoms mostly along a, with 50% of its kinetic energy on K and 50% on S; and the lowest mode of the waves that double the cell, at q = (1, 0, 1/2), is 26 cm⁻¹, moving the atoms mostly along a, with 68% of its kinetic energy on Au, 17% on K and 16% on S. Under 40 cm⁻¹ the fit can be off by tens of cm⁻¹, and can hide a weak instability. A mode can be low because its atoms are heavy, so these shares needn't show which atom is held most loosely.", "At 600 K its phonons are strongly damped. Heat then also shifts their frequencies, which is left out, and can change the value by a third or more.", "A separate calculation of its harmonic spectrum, by frozen waves, found no imaginary mode at its own wavevectors.", "The remaining notes are on the crystal's structure and ground state.", "Only estimates put some other structures of this formula higher, so one may still be lower. They rest partly on a stored DFT result in the DFT code's r²SCAN, shifted by a fit to the scale of the DFT code's r²SCAN+rVV10, and partly on a structure that a learned potential relaxed, and DFT didn't."]}, "run_times": {"this_property": ["Drawing of randomly displaced supercells: 1 s on 4 vCPUs (Intel Xeon).", "r²SCAN+rVV10 single point, 82 runs: from 7 s (30 atoms, 2×2×2 k-mesh) to 16 s (30 atoms, 18 k-points) on 16 vCPUs (AMD EPYC), summing to 14 min.", "r²SCAN+rVV10 single point, 78 runs: from 11 s (18 atoms, 18 k-points) to 27 s (24 atoms, 12 k-points) on 4 vCPUs (AMD EPYC), summing to 25 min.", "r²SCAN DFPT permittivity and Born charges with their ground state (6 atoms, 108 k-points, further k-points of its own for the field's response): 11 s on 16 vCPUs (AMD EPYC).", "phono3py and FourPhonon, phonon Boltzmann transport with three-phonon scattering and randomly sampled four-phonon processes, after a fit of force constants to given forces (6 atoms, 2,178 three-phonon q-points): 5.1 min on 16 vCPUs (Intel Xeon).", "Together these used 6.8 vCPU-hours."]}}